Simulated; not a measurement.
{"formula": "Mg(NH3)2Br2", "space_group": "Pnma", "property": "band gap", "method": {"name": "HSE06, without phonons or spin–orbit coupling, but for the values that name the coupling", "program": "dft", "known_error": "In our tests on ten ionic halides to which it gave 4 to 6 eV, HSE06 was 1.1 to 2.6 eV narrower than the measured band gap."}, "structure": {"cell": {"a": 5.897, "b": 7.892, "c": 11.794}, "sites": [["Mg", "4c", 0.0018, 0.25, 0.0002], ["N", "4c", 0.2383, 0.25, 0.6236], ["N", "4c", 0.255, 0.25, 0.1291], ["H", "4c", 0.295, 0.25, 0.7051], ["H", "4c", 0.4172, 0.25, 0.0994], ["H", "8d", 0.1333, 0.1477, 0.6168], ["H", "8d", 0.2438, 0.1479, 0.1818], ["Br", "8d", 0.2227, 0.0017, 0.8857]], "relaxed_in": "r²SCAN+rVV10", "starting_structure": "a calculated one from the Materials Project"}, "values": {"band_gap_eV": 5.6, "gap_type": "direct", "valence_top_at": "Γ", "conduction_bottom_at": "Γ", "least_direct_gap_eV": 5.6, "band_gap_with_spin_orbit_eV": 5.53}, "ground_state": {"method": "r²SCAN+rVV10", "program": "dft", "energy_above_hull_meV_per_atom": 0, "band_gap_eV": 4.88, "magnetic_order": "none"}, "notes_on_the_results": {"notes": ["The gap with spin–orbit coupling is HSE06's, less the 0.07 eV that the coupling takes from the gap in r²SCAN on this structure."]}, "run_times": {"this_property": ["HSE06 single point with band energies (44 atoms, 18 k-points, bands at 6 k-points): 28 s on 16 vCPUs (AMD EPYC).", "r²SCAN single point (44 atoms, 16 k-points): 14 s on 4 vCPUs (AMD EPYC).", "r²SCAN single point (44 atoms, 80 k-points): 11 s on 16 vCPUs (AMD EPYC).", "r²SCAN single point with band energies (44 atoms, 16 k-points, bands at 58 k-points): 13 s on 16 vCPUs (AMD EPYC).", "r²SCAN single point with band energies (44 atoms, 16 k-points, bands at 4 k-points): 13 s on 4 vCPUs (AMD EPYC).", "r²SCAN+SOC single point with band energies (44 atoms, 16 k-points, with a search for the band edges over many further k-points): 21 s on 16 vCPUs (AMD EPYC).", "Together these used 21 vCPU-minutes.", "Of these, the runs added for a study of the band edges with spin–orbit coupling (methods run: r²SCAN, r²SCAN+SOC) used 14 vCPU-minutes.", "A calculation may also rest on runs that weren't added for it."]}}